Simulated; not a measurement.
{"formula": "Pb2Ti3O8", "space_group": "C2/m", "property": "spin–orbit splittings at the band edges", "method": {"name": "r²SCAN with spin–orbit coupling", "program": "dft", "known_error": "In our tests on 11 semiconductors with no atom heavier than tellurium, r²SCAN's split-off energies were typically 5% under the measured ones (in Carrier and Wei, arXiv:cond-mat/0403409), while its gaps are usually too narrow, and its spin splittings have had only one test against measurement (Sakano et al., arXiv:1205.3005)."}, "notes": ["The bands, and so the gap, were made self-consistent with spin–orbit coupling, with no atom moved.", "The crystal has an inversion, which with time reversal keeps every level twofold, so no band's spins are split.", "Coordinates of k are in the reciprocal axes of the conventional cell.", "The remaining notes are on the crystal's structure and ground state.", "The gap in r²SCAN+rVV10 is typically 20 to 30% too narrow, by our tests."], "values": {"r²SCAN_gap_without_the_coupling_eV": 1.9, "r²SCAN_gap_with_the_coupling_eV": 1.84, "valence_top_at": "zone-boundary point k = (1, 0, 0)", "conduction_bottom_at": "Γ", "valence_spin_splitting_meV": 0, "valence_spin_splitting_coefficient_α_eV_Å": 0, "conduction_spin_splitting_meV": 0, "conduction_spin_splitting_coefficient_α_eV_Å": 0}, "structure": {"cell": {"a": 12.213, "b": 5.999, "c": 5.133, "beta": 109.71}, "sites": [["Pb", "4i", 0.2932, 0, 0.8368], ["Ti", "2a", 0, 0, 0], ["Ti", "4h", 0, 0.2591, 0.5], ["O", "4i", 0.0874, 0, 0.3974], ["O", "4i", 0.4022, 0, 0.5365], ["O", "8j", 0.0905, 0.2272, 0.8908]], "relaxed_in": "r²SCAN+rVV10", "starting_structure": "a calculated one, made by putting other elements into a structure from the Materials Project or the Crystallography Open Database and relaxing it with the learned potential PET-OMat"}, "ground_state": {"method": "r²SCAN+rVV10", "program": "dft", "energy_above_hull_meV_per_atom": 39, "magnetic_order": "none"}, "notes_on_the_results": {"notes": ["Without the coupling, neither edge is a threefold level that lies clear of the other bands, so no split-off energy is given."]}, "run_times": {"this_property": ["r²SCAN single point, 2 runs (13 atoms): 7 s (60 k-points) and 16 s (240 k-points) on 4 vCPUs (AMD EPYC).", "r²SCAN single point with band energies (13 atoms, 60 k-points, bands at 116 k-points): 10 s on 16 vCPUs (Intel Xeon).", "r²SCAN single point with band energies (13 atoms, 60 k-points, bands at 10 k-points): 13 s on 4 vCPUs (AMD EPYC).", "r²SCAN+SOC single point with band energies (13 atoms, 60 k-points, with a search for the band edges): 1.8 min on 16 vCPUs (Intel Xeon).", "Together these used 33 vCPU-minutes."]}}